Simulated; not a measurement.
{"formula": "MgCo2IrC", "space_group": "P4/mmm", "property": "Mössbauer parameters", "of": {"nucleus": "193Ir"}, "method": {"name": "r²SCAN", "program": "dft", "known_error": "These runs use the DFT code's usual PAW data, as the ground state did."}, "notes": ["The hyperfine field rests on the calculated magnetic order, leaves out its orbital and dipolar parts, which can be as large, and isn't given as a value. It has hardly been tested at this nucleus, and may be several times off.", "Spin–orbit coupling is left out, which can move the gradients at and beside Ir. In our tests it moved some heavy elements' by next to nothing, and Bi's in Bi₂Se₃ by over half.", "The gradients are those of the magnetic state, whose order, uneven filling of the orbitals or slight distortion can give a site a gradient or an asymmetry that the structure's symmetry forbids.", "The remaining notes are on the crystal's structure and ground state.", "r²SCAN puts the magnetic metals Cr, Fe and Co too low in energy beside many of their compounds, so one that has been made can seem unstable, most of all where that element is among its competing phases.", "r²SCAN can give a metal moments that are too large, or that the real one lacks, and can choose the wrong order."], "values": {"sites": {"Ir": {"isomer_shift_mm_per_s": 0.05, "quadrupole_splitting_mm_per_s": -3.43, "Vzz_1e21_V_per_m2": -22.3, "asymmetry": 0, "Vzz_axis": "along c (towards a neighbouring C)", "contact_hyperfine_field_T": null}}}, "structure": {"cell": {"a": 3.854, "c": 3.993}, "sites": [["Mg", "1a", 0, 0, 0], ["Co", "2e", 0, 0.5, 0.5], ["Ir", "1c", 0.5, 0.5, 0], ["C", "1d", 0.5, 0.5, 0.5]], "relaxed_in": "r²SCAN", "starting_structure": "a calculated one from the Alexandria database"}, "ground_state": {"method": "r²SCAN", "program": "dft", "energy_above_hull_meV_per_atom": 107, "magnetic_order": "antiferromagnetic"}, "notes_on_the_results": {"notes": ["The parameters are for atoms at rest. Velocities are for the γ ray of 73 keV. The splitting has the sign of eQVzz, for the ground level's tabulated quadrupole moment Q of +751 mb (Stone, IAEA, INDC(NDS)-0833, 2021).", "At Ir the calculation gives a contact hyperfine field of zero.", "By Löwdin's projections in the DFT code, Ir's d orbitals hold 8.13 electrons, and dxy + dx²−y² − (dxz + dyz)/2 − dz² is +0.69, with z along the axis of Vzz. These counts move charge from anions to cations, so they compare only between sites with like neighbours, and to about 0.03 electron. A positive imbalance makes Vzz more positive, but uneven p orbitals, which aren't counted, often outweigh it.", "The isomer shift is against Ir metal, from the density at the nucleus by a straight line that is fitted to the measured shifts of 7 sites. So few sites make the known error itself unsure, and five of them are complex ions, which we calculated in salts of our own choice."]}, "run_times": {"this_property": ["r²SCAN single point with electric field gradients (10 atoms, 3,150 k-points, spin-polarised): 1.8 min on 16 vCPUs (Intel Xeon).", "r²SCAN single point with electric field gradients on a coarser k-mesh as a check (10 atoms, 1,568 k-points, spin-polarised): 3.1 min on 4 vCPUs (Intel Xeon).", "r²SCAN single point (10 atoms, 810 k-points, spin-polarised): 29 s on 16 vCPUs (Intel Xeon).", "Together these used 49 vCPU-minutes."]}}